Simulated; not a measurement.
{"formula": "Pb3Zn3PoO6(PO4)2", "space_group": "P321", "property": "electric field gradients and quadrupole couplings", "method": {"name": "r²SCAN", "program": "dft", "known_error": "In our tests on 74 crystals, 83 quadrupole couplings of various elements lay typically 10% from the measured ones, and within 25% four times in five, though small ones can be far off."}, "notes": ["The gradients are for atoms at rest. Vzz is the tensor's principal value of largest size. A coupling is the size of eQVzz/h, for the isotope's tabulated quadrupole moment Q (Stone, IAEA, INDC(NDS)-0833, 2021). A site's number counts its element's sites in the structure's order.", "Spin–orbit coupling is left out, which can move the gradients at and beside Pb and Po. In our tests it moved some heavy elements' by next to nothing, and Bi's in Bi₂Se₃ by over half.", "We haven't compared a gradient at Pb and Po with measurement, so the known error doesn't cover it.", "The remaining notes are on the crystal's structure and ground state.", "Nearly all the compounds of Po from which the hull is built are copies of like elements' compounds, so a missing competing phase is likelier than usual."], "caution": "Some of these results are doubtful; see the notes after them.", "values": {"sites": {"Pb": {"Vzz_1e21_V_per_m2": -28.6, "asymmetry": 0.61}, "Zn": {"Vzz_1e21_V_per_m2": -5.17, "asymmetry": 0.45, "Vzz_axis": "at 24° to its shortest bond (to O)", "isotope": "67Zn", "quadrupole_coupling_size_MHz": 15.3, "highest_NQR_line_MHz": 4.42}, "P": {"Vzz_1e21_V_per_m2": -1.79, "asymmetry": 0.0}, "Po": {"Vzz_1e21_V_per_m2": 0.95, "asymmetry": 0.0}, "O1": {"Vzz_1e21_V_per_m2": 7.66, "asymmetry": 0.0, "isotope": "17O", "quadrupole_coupling_size_MHz": 4.74, "highest_NQR_line_MHz": 1.42}, "O2": {"Vzz_1e21_V_per_m2": 10.1, "asymmetry": 0.87, "isotope": "17O", "quadrupole_coupling_size_MHz": 6.23, "highest_NQR_line_MHz": 1.68}, "O3": {"Vzz_1e21_V_per_m2": 8.46, "asymmetry": 0.34, "isotope": "17O", "quadrupole_coupling_size_MHz": 5.24, "highest_NQR_line_MHz": 1.54}}}, "structure": {"cell": {"a": 8.452, "c": 5.233}, "sites": [["Pb", "3e", 0.4128, 0, 0], ["Zn", "3f", 0.7459, 0, 0.5], ["P", "2d", "1/3", "2/3", 0.447], ["Po", "1a", 0, 0, 0], ["O", "2d", "1/3", "2/3", 0.738], ["O", "6g", 0.0935, 0.2278, 0.7779], ["O", "6g", 0.1908, 0.7117, 0.3318]], "relaxed_in": "r²SCAN", "starting_structure": "a guess, made by putting other elements into another crystal's structure, with its cell estimated from like compounds, by learned potentials and a fit to DFT's volumes"}, "ground_state": {"method": "r²SCAN", "program": "dft", "energy_above_hull_meV_per_atom": 5, "magnetic_order": "none"}, "notes_on_the_results": {"notes": ["Where the asymmetry is near 1, Vzz's sign and axis say little.", "The remaining notes are on the crystal's structure and ground state.", "Spin–orbit coupling narrows the gap in r²SCAN little, if at all. In our tests on such compounds of Pb, Bi or Po, that gap was typically 20 to 30% narrower than HSE06's, which may itself be too wide."]}, "run_times": {"this_property": ["r²SCAN single point with electric field gradients (23 atoms, 175 k-points): 25 s on 16 vCPUs (Intel Xeon)."]}}